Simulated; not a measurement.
{"formula": "Ga2AlAsSe3", "space_group": "Cm", "property": "surface energy and band edges", "of": {"face": "(2 0 -1)", "terminations": ["Se, with Al at 0.62 Å beneath it as cut", "Ga, with As at 0.13 Å beneath it as cut"]}, "method": {"name": "r²SCAN+rVV10 on a slab, with HSE06 for the band edges that are marked so", "program": "dft", "known_error": "We haven't tested such a face's values against measurement."}, "notes": ["The cut breaks 3.0 Al–As (2.47 Å) and 3.0 Ga–Se (2.48 Å) bonds per nm², for the two new faces together.", "The slab's two sides differ, so its energy and stress are their means, and any pair of numbers is in the order of the terminations.", "The slab is bare and stoichiometric. A learned potential (PET-OMat) chose its cut and starting positions, from which r²SCAN+rVV10 relaxed it, with its middle held. A reconstruction may have been missed."], "caution": "Some of these results are doubtful; see the notes after them.", "structure": {"cell": {"a": 13.002, "b": 3.873, "c": 6.789, "beta": 99.18}, "sites": [["Ga", "2a", 0, 0, 0], ["Ga", "2a", 0.4921, 0, 0.5077], ["Al", "2a", 0.2289, 0, 0.7672], ["As", "2a", 0.4212, 0, 0.8173], ["Se", "2a", 0.1817, 0, 0.0811], ["Se", "2a", 0.681, 0, 0.548], ["Se", "2a", 0.9214, 0, 0.3102]], "relaxed_in": "r²SCAN+rVV10", "starting_structure": "a calculated one, made by putting other elements into a structure from the Materials Project or the Crystallography Open Database and relaxing it with the learned potential PET-OMat", "slab": {"atoms": 28, "thickness_A": 20.2, "surface_cell": {"a": 3.87, "b": 8.83, "gamma": 77.3}}}, "values": {"mean_surface_energy_J_per_m2": 0.66, "ionisation_energy_eV": null, "electron_affinity_eV": null, "mean_tensile_surface_stress_averaged_over_directions_N_per_m": 0.3, "outer_atoms_move_out_from_slab_middle_A": [{"Se": 0.06}, {"Ga": -0.45}]}, "ground_state": {"method": "r²SCAN+rVV10", "program": "dft", "energy_above_hull_meV_per_atom": 28, "magnetic_order": "none"}, "notes_on_the_results": {"notes": ["Once relaxed, the slab seems to have an electric field inside, which tilts its levels from one face to the other. So its levels are unreliable, and aren't given as values.", "The slab has a gap of at most 0.2 eV, because its faces have states of their own or charge passes between them. Moments or a larger reconstruction could widen the gap and lower the energy.", "The remaining notes are on the crystal's structure and ground state.", "At its size, the gap in r²SCAN+rVV10 is typically 20 to 40% too narrow, by our tests, and can be under half the real one."]}, "run_times": {"this_property": ["The learned potential PET-OMat, first guess at the structure, which DFT may not use (7 atoms): 9 s on 4 vCPUs (Intel Xeon).", "The learned potential PET-OMat, screening and relaxations of candidate slabs, 3 runs (at most 128 atoms): from 53 s (1 face) to 3.5 min (15 faces) on 16 vCPUs (AMD EPYC), summing to 5.2 min.", "r²SCAN+rVV10 relaxation in a fixed cell, 5 runs (cell with vacuum): from 42 s (21 atoms, 18 k-points, 6 steps) to 1.7 min (42 atoms, 8 k-points, 6 steps) on 16 vCPUs, summing to 5.9 min.", "r²SCAN+rVV10 relaxation in a fixed cell (28 atoms, 18 k-points, cell with vacuum, 6 steps): 5 s on one H100 GPU.", "r²SCAN+rVV10 single point, 3 runs (42 atoms, cell with vacuum): from 5 s (15 k-points) to 5 s (20 k-points) on one H100 GPU, summing to 14 s.", "r²SCAN+rVV10 single point, 14 runs: from 13 s (7 atoms, 270 k-points) to 6.4 min (28 atoms, 98 k-points, cell with vacuum) on 4 vCPUs, summing to 36 min.", "r²SCAN+rVV10 single point, 3 runs: from 29 s (28 atoms, 32 k-points, cell with vacuum) to 91 s (42 atoms, 56 k-points, cell with vacuum) on 16 vCPUs (AMD EPYC), summing to 2.7 min.", "r²SCAN+rVV10 single point with band energies, 3 runs (cell with vacuum): from 60 s (28 atoms, 32 k-points, bands at 32 k-points) to 2.7 min (42 atoms, 20 k-points, bands at 20 k-points) on 16 vCPUs, summing to 5.2 min.", "HSE06 single point with band energies (7 atoms, 96 k-points, bands at 1 k-point): 17 s on 16 vCPUs (AMD EPYC).", "r²SCAN+rVV10 single point with band energies, 2 runs (7 atoms, bands at 1 k-point): 14 s (96 k-points) and 14 s (128 k-points) on 4 vCPUs (Intel Xeon).", "r²SCAN+rVV10 single point (42 atoms, 6 k-points, cell with vacuum): 12 s on 16 vCPUs (AMD EPYC).", "r²SCAN+rVV10 single point (21 atoms, 10 k-points, cell with vacuum): 62 s on 4 vCPUs (Intel Xeon).", "HSE06 single point, 2 runs (cell with vacuum): 82 s (21 atoms, 10 k-points) and 2.3 min (42 atoms, 6 k-points) on 16 vCPUs.", "HSE06 single point (28 atoms, 9 k-points, cell with vacuum): 16 min on 16 vCPUs (Intel Xeon).", "Together these used 13 vCPU-hours and 20 s of an H100.", "These runs were for 4 cuts of its faces together."]}}